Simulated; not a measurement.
{"formula": "LaSc3Co", "space_group": "Pm-3m", "property": "plasma frequency and Fermi velocity", "method": {"name": "r²SCAN", "program": "The DFT code and BoltzTraP2 26.3.1", "known_error": "In our tests on 28 metals, its plasma frequencies missed the measured ones by 13% in the median and were mostly too high, most of all in the magnets Fe and FeSn, at 1.7 and 2.6 times the measured."}, "notes": ["BoltzTraP2 interpolated the bands from 84 irreducible k-points. The sums over the Fermi surface are at 300 K, without spin–orbit coupling. The plasma frequency is Drude's, unscreened. All electrons are taken to have one mean free path λ, which isn't calculated. Correlations that make electrons heavier are left out.", "The remaining notes are on the crystal's structure and ground state.", "r²SCAN puts the magnetic metals Cr, Fe and Co too low in energy beside many of their compounds, so one that has been made can seem unstable, most of all where that element is among its competing phases."], "values": {"plasma_frequency_eV": 2.75, "rms_fermi_velocity_1e5_m_per_s": 2.77, "resistivity_times_mean_free_path_1e-16_ohm_m2": 18.9}, "structure": {"cell": {"a": 4.975}, "sites": [["La", "1a", 0, 0, 0], ["Sc", "3c", 0, 0.5, 0.5], ["Co", "1b", 0.5, 0.5, 0.5]], "relaxed_in": "r²SCAN", "starting_structure": "a calculated one from the Alexandria database"}, "ground_state": {"method": "r²SCAN", "program": "dft", "energy_above_hull_meV_per_atom": 53, "magnetic_order": "none"}, "notes_on_the_results": {"notes": ["On their own k-mesh, these sums have 0.93 states per eV and atom at the Fermi level."]}, "run_times": {"this_property": ["r²SCAN single point with band energies, 3 runs (5 atoms, 500 k-points): from 7 s (bands at 40 k-points) to 27 s (bands at 320 k-points) on 4 vCPUs (AMD EPYC), summing to 44 s.", "BoltzTraP2, band interpolation and Boltzmann transport, 2 runs (5 atoms, 5 bands): 3 s (40 irreducible k-points) and 3 s (84 irreducible k-points) on 4 vCPUs (Intel Xeon).", "Together these used 3.3 vCPU-minutes."]}}